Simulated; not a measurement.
{"property": "binding energies and charge levels of a defect pair", "host": "cuprite Cu₂O", "formula": "Cu2O", "space_group": "Pn-3m", "defect": "Mg on a site of Cu next to Na on a site of Cu", "symbol": "Mg_Cu–Na_Cu", "method": "The defects' values and the gaps are calculated by DFT, and not measured. The main ones are the hybrid HSE06's, with r²SCAN's beside them where those were obtained. The program is the DFT code, a plane-wave PAW code, at 420 eV, with one mean-value k-point in each supercell. In every functional the cell is held at r²SCAN's lattice, and the host's sites and the distances between them are r²SCAN's. At each charge r²SCAN relaxed many starts in the small cell (sites, bonds made or broken, spins and random moves), and the best of those in the main cell. HSE06 then relaxed the best few at the charges that might be stable, with further starts where a carrier might settle on one atom. Charged cells have Kumagai and Oba's correction (Phys. Rev. B 89, 195205), by our own code, with the static permittivity. Band edges are the perfect crystal's in the same functional, a hybrid's from a coarse mesh plus r²SCAN's change to a fine one, and they aren't shifted to the measured gap. As a check of the size, r²SCAN's lowest structures were relaxed again in the large cell. There is no spin–orbit coupling, dispersion term or vibrational energy. Each run's spin is collinear and fixed. Open shells with no net spin were tried only on dangling bonds in a covalent crystal, or where some moments had turned over by themselves. Holes on separate anions were mostly tried only with parallel spins, so their net spin is undecided.", "known_error": "Against 60 measured levels of pairs, most of them in Si and none a deep one in an oxide, this method's HSE06 missed by 0.09 eV on average and by at most 0.42, so close levels or spins may be in the wrong order, and 14 of the 60 came out metastable or at or beyond a band's edge. Against 18 measured binding energies HSE06 missed by 0.21 eV on average and by at most 0.74, nearly always binding too strongly. Other functionals' values weren't checked against measurements. Levels in wide-gap oxides and nitrides are probably less sure, since they move with the share of exact exchange. The large cell moved about 95% of r²SCAN's levels and bindings by 0.09 eV or less, though it tends to move a layered host's further. Searching 61 defects again, with three times the random moves, found a lower state in HSE06 for 5 of them, by 0.2 to 0.5 eV, and at 7 of 183 stable charges.", "definitions": "The two parts are nearest neighbours of their kinds of site, and an interstitial lies beside its partner or on an atom beside it. A binding energy is the separate parts' energy less the pair's, so it's positive where they attract. At a fixed charge the parts share it in the cheapest way that their counted states allow, which may leave a hole (h⁺) or an electron (e⁻) to the crystal. At a given Fermi level each has its own stable charge, and electrons come and go at that level. A neutral defect is the lowest of its neutral state and its charged ones with their carriers given to the crystal, at the band's edge or self-trapped. Each charge has the lowest sites, shape and spin that were found for it, so a level may join states on unlike sites. Levels are thermodynamic. Stable charges, structures and unlabelled values are HSE06's. A level at or just beyond an edge is of a localised state, and may lie inside the real gap, above all where HSE06's is too narrow. Another functional's values are for the same charges, from its own valence band, and may lie outside its own gap. They're left out where no such state was obtained in it, or its lowest isn't counted. A state isn't counted if a carrier has over 30% of its weight spread on the far half of the atoms, so shallow, hydrogen-like levels are missing, and such a donor or acceptor shows as charged across the gap. Nor is one in which the host breaks down at an extreme charge, by joining its anions with more holes than the parts bring or by further atoms leaving their sites, though most that have a milder charge's shape do count, as do most pairs with v_O at +2. Such states weren't searched in full. A state's energy is its cell's less the perfect cell's, with its electrons exchanged at the valence band's top and no reservoir for its atoms. Its nearest atoms are in Å from its middle. An atom's moment is the spin in its share of the cell, which can be a neighbour's dangling bond's. A small v is a vacancy.", "notes_with_values_in_HSE06_unless_they_name_another_method": ["Some of these results are doubtful; see the notes after them."], "band_gap_eV": {"HSE06": 2.03, "r2SCAN": 0.79}, "binding_energies": {"at_fixed_charge": [{"reaction": "Mg_Cu(+1) + Na_Cu(0) → Mg_Cu–Na_Cu(+1)", "binding_eV": {"HSE06": 0.61, "r2SCAN": 0.56, "r2SCAN_in_the_large_cell": 0.56}}, {"reaction": "Mg_Cu(-1) + Na_Cu(0) → Mg_Cu–Na_Cu(-1)", "binding_eV": {"HSE06": 0.73, "r2SCAN": 0.76, "r2SCAN_in_the_large_cell": 0.64}}], "by_fermi_level_in_HSE06": [{"fermi_level": "the valence band's top", "reaction": "Mg_Cu(+1) + Na_Cu(0) → Mg_Cu–Na_Cu(+1)", "binding_eV": {"HSE06": 0.61}}, {"fermi_level": "mid-gap", "reaction": "Mg_Cu(+1) + Na_Cu(0) → Mg_Cu–Na_Cu(+1)", "binding_eV": {"HSE06": 0.61}}, {"fermi_level": "the conduction band's bottom", "reaction": "Mg_Cu(-1) + Na_Cu(0) → Mg_Cu–Na_Cu(-1)", "binding_eV": {"HSE06": 0.73}}], "between_neutral_defects_in_HSE06": {"binding_eV": {"HSE06": 0.27}, "with_their_carriers_in_the_crystal": []}}, "stable_charges_in_HSE06": [1, -1], "charge_transition_levels": [{"transition": "(+1/-1)", "above_valence_band_eV": {"HSE06": 1.63, "r2SCAN": 0.62, "r2SCAN_in_the_large_cell": 0.68}, "below_conduction_band_in_HSE06_eV": 0.4}], "levels_of_metastable_charges_between": [{"transition": "(+1/0)", "above_valence_band_eV": {"HSE06": 1.9, "r2SCAN": 0.62}, "below_conduction_band_in_HSE06_eV": 0.13}, {"transition": "(0/-1)", "above_valence_band_eV": {"HSE06": 1.36, "r2SCAN": 0.62}, "below_conduction_band_in_HSE06_eV": 0.67}], "parts_alone": {"Mg_Cu": {"stable_charges_in_HSE06": [1, 0, -1], "charge_transition_levels": [{"transition": "(+1/0)", "above_valence_band_eV": {"HSE06": 1.57, "r2SCAN": 0.6, "r2SCAN_in_the_large_cell": 0.62}, "below_conduction_band_in_HSE06_eV": 0.46}, {"transition": "(0/-1)", "above_valence_band_eV": {"HSE06": 1.83, "r2SCAN": 0.83, "r2SCAN_in_the_large_cell": 0.82}, "below_conduction_band_in_HSE06_eV": 0.2}]}, "Na_Cu": {"stable_charges_in_HSE06": [0], "charge_transition_levels": []}}, "states": [{"method": "HSE06", "charge": 1, "stable_for_fermi_levels_eV": [0.0, 1.63], "net_spin_μB": 0, "structure": "One Mg lies between the sites, with 4 O at 1.96 to 2.10 Å. One Na lies between the sites, with 4 O at 2.21 to 2.38 Å and 5 Cu at 2.53 to 2.81 Å. A 2-fold site of Cu is empty, 1.66 Å from the Mg and 1.27 Å from the Na. A 2-fold site of Cu is empty, 1.34 Å from the Mg and 4.28 Å from the Na. The two empty sites are 3.00 Å apart. Those two atoms are 2.93 Å apart. Of the host's other atoms, these have drawn together: Cu–Cu from 3.00 to 2.41 Å.", "energy_eV": {"HSE06": 9833.658}, "of_which_Kumagai_Oba_correction_eV": 0.09, "nearest_atoms": ["Mg 0.57 0.03 -0.58", "Na -1.50 -0.02 1.49", "O 0.46 1.00 1.27", "O 2.25 -0.97 -0.45", "O -1.27 -0.99 -0.48", "O 0.46 1.01 -2.29", "O -1.60 -1.01 3.64", "O -3.62 1.05 1.68", "Cu -3.23 0.04 3.33"], "next_state_found": {"method": "HSE06", "higher_by_eV": {"HSE06": 0.43}, "net_spin_μB": 0, "structure": "One Mg lies between the sites, with 4 O at 1.97 to 2.09 Å. One Na lies between the sites, with 4 O at 2.15 to 2.58 Å and 2 Cu at 2.74 to 2.76 Å. A 2-fold site of Cu is empty, 4.25 Å from the Mg and 1.06 Å from the Na. A 2-fold site of Cu is empty, 1.24 Å from the Mg and 1.94 Å from the Na. The two empty sites are 3.00 Å apart. Those two atoms are 3.18 Å apart. Of the host's other atoms, these have drawn together: Cu–Cu from 3.00 to 2.52 Å, Cu–Cu from 3.00 to 2.52 Å and Cu–Cu from 3.00 to 2.34 Å."}}, {"method": "HSE06", "charge": 0, "stable_for_fermi_levels_eV": null, "net_spin_μB": 1, "structure": "One Cu lies between the sites, with 2 O at 1.83 to 2.02 Å and 4 Cu at 2.48 to 2.52 Å. One O lies between the sites, with 2 Cu at 1.83 to 1.93 Å, 1 Mg at 1.92 Å and 1 Na at 2.28 Å. One Mg lies between the sites, with 4 O at 1.92 to 2.05 Å. One Na lies 0.55 Å from a 2-fold site of Cu, with 3 O at 2.17 to 2.28 Å. A 2-fold site of Cu is empty, 1.49 Å from the Cu, 1.20 Å from the O and 1.72 Å from the Mg. A 4-fold site of O is empty, 1.51 Å from the Cu, 1.13 Å from the O and 2.68 Å from the Mg. A 2-fold site of Cu is empty, 4.16 Å from the Cu, 2.94 Å from the O and 1.32 Å from the Mg. Of the host's other atoms, these have drawn together: Cu–Cu from 3.00 to 2.45 Å, Cu–Cu from 3.00 to 2.51 Å and Cu–Cu from 3.00 to 2.45 Å. Its largest moments, in μB, are 0.15 on O, 0.15 on Cu and 0.11 on Cu.", "energy_eV": {"HSE06": 9835.562}, "of_which_Kumagai_Oba_correction_eV": 0}, {"method": "HSE06", "charge": -1, "stable_for_fermi_levels_eV": [1.63, 2.03], "net_spin_μB": 0, "structure": "One Cu lies between the sites, with 1 O at 1.90 Å and 3 Cu at 2.39 to 2.52 Å. One O lies between the sites, with 1 Mg at 1.88 Å, 3 Cu at 1.90 to 2.28 Å and 1 Na at 2.20 Å. One Mg lies between the sites, with 4 O at 1.88 to 2.07 Å. One Na lies 0.49 Å from a 2-fold site of Cu, with 3 O at 2.15 to 2.20 Å. A 2-fold site of Cu is empty, 1.18 Å from the Cu, 1.36 Å from the O and 1.91 Å from the Mg. A 4-fold site of O is empty, 1.19 Å from the Cu, 1.64 Å from the O and 2.90 Å from the Mg. A 2-fold site of Cu is empty, 3.72 Å from the Cu, 2.74 Å from the O and 1.22 Å from the Mg. Of the host's other atoms, these have drawn together: Cu–Cu from 3.00 to 2.45 Å and Cu–Cu from 3.00 to 2.41 Å.", "energy_eV": {"HSE06": 9836.927}, "of_which_Kumagai_Oba_correction_eV": 0.312, "nearest_atoms": ["Cu 0.49 0.15 1.41", "O -0.61 0.09 -0.13", "Mg 0.69 -0.56 -1.33", "Na -1.39 2.11 0.26", "Cu -1.42 -1.50 0.83", "O 1.56 -2.28 -0.86", "O -0.37 -0.51 -2.97", "Cu -1.52 -0.06 2.81", "Cu 0.17 -1.78 2.78", "O 1.79 1.19 -1.16", "O -0.34 3.62 1.36", "O -2.97 1.47 -1.08", "Cu -1.74 0.47 -2.07", "Cu 2.76 0.43 2.49"], "next_state_found": {"method": "HSE06", "higher_by_eV": {"HSE06": 0.23}, "net_spin_μB": 0, "structure": "One Cu lies between the sites, with 1 O at 1.88 Å and 4 Cu at 2.36 to 2.54 Å. One O lies between the sites, with 3 Cu at 1.88 to 2.43 Å, 1 Mg at 1.90 Å and 1 Na at 2.17 Å. One Mg lies between the sites, with 4 O at 1.90 to 2.12 Å. One Na lies 0.45 Å from a 2-fold site of Cu, with 3 O at 2.17 Å. A 2-fold site of Cu is empty, 1.20 Å from the Cu, 1.31 Å from the O and 1.85 Å from the Mg. A 4-fold site of O is empty, 1.23 Å from the Cu, 1.56 Å from the O and 2.82 Å from the Mg. A 2-fold site of Cu is empty, 3.69 Å from the Cu, 2.85 Å from the O and 1.24 Å from the Mg. Of the host's other atoms, these have drawn together: Cu–Cu from 3.00 to 2.46 Å and Cu–Cu from 3.00 to 2.43 Å."}}], "search": {"charges_tried": [-3, -2, -1, 0, 1], "r2SCAN_relaxations_in_the_small_cell": 286, "r2SCAN_relaxations_in_the_main_cell": 33, "HSE06_relaxations": 14}, "host_crystal": {"lattice": "relaxed in r²SCAN", "primitive_cell_Å": ["4.2457 0.0000 0.0000", "0.0000 4.2457 0.0000", "0.0000 0.0000 4.2457"], "atoms_Å": ["Cu 0.0000 0.0000 0.0000", "Cu 0.0000 2.1228 2.1228", "Cu 2.1228 2.1228 0.0000", "Cu 2.1228 0.0000 2.1228", "O 1.0614 1.0614 1.0614", "O 3.1842 3.1842 3.1842"], "static_permittivity_in_r2SCAN_xx_yy_zz": [9.2, 9.2, 9.2], "supercells": {"small": {"atoms": 72, "nearest_image_Å": 10.4}, "main": {"atoms": 120, "nearest_image_Å": 12.7, "matrix": [[-2, 1, 2], [2, -2, 1], [2, 1, 2]], "k_point": [0.23, -0.23, 0.25]}, "large": {"atoms": 240, "nearest_image_Å": 15.9}}}, "notes_on_the_results": {"notes_with_values_in_HSE06_unless_they_name_another_method": ["Mg_Cu–Na_Cu(0) has more of the host's atoms off their sites than at +1, so its further carriers may be held by the rearranged host as much as by the defect.", "Mg_Cu–Na_Cu(-1) has more of the host's atoms off their sites than at +1, so its further carriers may be held by the rearranged host as much as by the defect.", "Mg_Cu(-1) has more of the host's atoms off their sites than at +1, so its further carriers may be held by the rearranged host as much as by the defect."]}, "run_times": ["search of many r²SCAN relaxations, four at a time, in the small cell, 8 runs (72 atoms): 1,163 to 2,194 s each on 16 vCPUs (AMD EPYC).", "r²SCAN relaxation, in the main cell, 34 runs: 57 to 297 s each on 8 vCPUs (AMD EPYC, Intel Xeon).", "HSE06 band edges, in the primitive cell (6 atoms): 10 s on 32 vCPUs (AMD EPYC).", "r²SCAN band edges, in the primitive cell, 2 runs (6 atoms): 4 to 7 s each on 32 vCPUs (AMD EPYC).", "HSE06 relaxation, in the main cell, 15 runs: 5 to 16 s each on one H100.", "r²SCAN relaxation, in the large cell, 3 runs: 5 to 8 s each on one H100."]}